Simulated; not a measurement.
{"formula": "Ag2CdSiTe4", "space_group": "I-42m", "property": "point defect", "of": {"defect": "In on Cd's site"}, "method": {"name": "HSE06 supercell at one k-point, with the atoms held where r²SCAN+rVV10 left them after a search in PBEsol, and corrected for its size", "program": "VASP 6.6.1, with our DFT code for the band gap and the permittivities, and pydefect 0.10.1 for the correction", "known_error": "Twenty donors' levels were 0.13 eV from measured ones on average, but the eight deeper than 0.1 eV were 0.3 off and the worst 1.2."}, "notes": ["Charges from +1 to −1 were calculated, in a supercell of 48 atoms whose images lie 11.7 Å apart. There, at one mean-value k-point, away from Γ, VASP relaxed ten defect structures with PBEsol, and then, with r²SCAN+rVV10, the best at each charge that the defect held. A relaxation stops, often at its first step in the second functional, once it is predicted to gain under 4 meV more in the first or 8 meV in the second, and that gain is counted. One that runs out of steps may have up to 50 meV left. The size correction (after Kumagai and Oba) uses a static permittivity of 11.0 to 12.1 by axis.", "Only the nearest neighbours are listed, so longer bonds may be left out.", "The remaining notes are on the crystal's structure and ground state.", "r²SCAN+rVV10 puts Cu's and Ag's filled d levels too high, so such a compound's gap is typically 0.6 to 1.1 eV too narrow, and can close.", "With spin–orbit coupling a gap in r²SCAN+rVV10 is usually too narrow, so it needn't be nearer the real one than the gap without."], "structure": {"cell": {"a": 6.269, "c": 12.613}, "sites": [["Ag", "4d", 0, 0.5, 0.25], ["Cd", "2a", 0, 0, 0], ["Si", "2b", 0, 0, 0.5], ["Te", "8i", 0.2276, 0.2276, 0.3785]], "relaxed_in": "r²SCAN+rVV10", "starting_structure": "a calculated one, made by putting other elements into a structure from the Materials Project or the Crystallography Open Database and relaxing it with the learned potential PET-OMat"}, "values": {"host_band_gap_eV": 1.11, "stable_charges": [1, 0], "transition_levels": [{"charges": "+1/0", "above_valence_band_eV": 1.07, "below_conduction_band_eV": 0.04}]}, "ground_state": {"method": "r²SCAN+rVV10", "program": "our DFT code", "energy_above_hull_meV_per_atom": 13, "magnetic_order": "none"}, "notes_on_the_results": {"notes": ["VASP then ran HSE06 on three of the defect's structures and on the perfect cell, with the atoms held. Those are the states that were stable in r²SCAN or might become so, and the hybrid hasn't tested any other charge. The valence-band top is the perfect cell's highest level, moved by r²SCAN's step from its k-point to the true top, and the gap of 1.1 eV is HSE06's by our DFT code. These values leave out spin–orbit coupling, which narrows the ground state's gap by 0.19 eV.", "As the Fermi level rises through the gap, the defect's charge goes from +1 to 0. (+1/0) lies 1.07 eV above the valence-band top and 0.04 eV below the conduction-band bottom. No negative state was found to be stable in the gap (though the crossing (0/−1) lies only 0.04 eV inside the conduction band).", "Counting from the valence-band top, the study from r²SCAN+rVV10's energies, in the same gap, has (+1/0) at 0.99 eV; (0/−1) at 1.08 eV.", "At a charge of +1, it has 4 Te at 2.85 Å, where Cd had 4 Te at 2.86 Å. At a charge of 0, with one unpaired electron and 33% of the atoms' spin on one In, it has 4 Te at 2.94 to 2.98 Å, where Cd had 4 Te at 2.86 Å."]}, "run_times": {"this_property": ["Our DFT code, r²SCAN single point, 2 runs (8 atoms): 8 s (36 k-points) and 8 s (147 k-points) on 4 vCPUs (AMD EPYC).", "Our DFT code, r²SCAN single point with band energies, 5 runs (8 atoms): from 7 s (5×5×5 k-mesh, bands at 11 k-points) to 16 s (5×5×5 k-mesh, bands at 61 k-points) on 4 vCPUs, summing to 55 s.", "Our DFT code, HSE06 single point with band energies (8 atoms, 75 k-points, bands at 2 k-points): 79 s on 16 vCPUs (AMD EPYC).", "Our DFT code, HSE06 single point (8 atoms, 75 k-points): 25 s on 16 vCPUs (Intel Xeon 6975P-C).", "Our DFT code, r²SCAN DFPT Γ-point phonons, permittivity and Born charges with their ground state (8 atoms, 147 k-points, further k-points of its own for the field's response): 4.5 min on 4 vCPUs (Intel Xeon 6975P-C).", "pydefect, finite-size charge corrections, 12 runs: 2 to 3 s each on 4 vCPUs, summing to 30 s.", "Its runs, timed or not, include those on the perfect crystal, and the semilocal search for the defect's structures."]}}